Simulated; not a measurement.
{"formula": "GdMnO3", "space_group": "Pnma", "property": "electric field gradients and quadrupole couplings", "method": {"name": "r²SCAN+U (U = 1.7 eV on Mn)", "program": "dft", "known_error": "In our tests on 74 crystals, none a known magnet or with a U, 83 quadrupole couplings lay typically 10% from the measured ones, but small ones can be far off, and in four salts with nearly degenerate d orbitals Fe's Mössbauer splittings were mostly 1.6 to 3 times too large."}, "notes": ["The gradients are for atoms at rest. Vzz is the tensor's principal value of largest size. A coupling is the size of eQVzz/h, for the isotope's tabulated quadrupole moment Q (Stone, IAEA, INDC(NDS)-0833, 2021). A site's number counts its element's sites in the structure's order.", "Spin–orbit coupling is left out, which can move the gradients at and beside Gd. In our tests it moved some heavy elements' by next to nothing, and Bi's in Bi₂Se₃ by over half.", "The gradient at Gd is less sure than the known error says: in our tests on three metals, Gd's was 0.4 to 1.6 times the measured one.", "The gradients are those of the magnetic state, whose order, uneven filling of the orbitals or slight distortion can give a site a gradient or an asymmetry that the structure's symmetry forbids. Where it makes a site's atoms differ, the largest is given. An NQR line leaves out the hyperfine field of that order, which would split it.", "The remaining notes are on the crystal's structure and ground state.", "In our tests on oxides, the gap in r²SCAN with a U missed measured ones by 0.5 eV on average, and was about as often too wide as too narrow.", "r²SCAN+U can choose the wrong magnetic order, or give one to a crystal that really has none."], "caution": "The crystal's structure or ground state is in some doubt; see the notes after the results.", "values": {"sites": {"Gd": {"Vzz_1e21_V_per_m2": -11.9, "asymmetry": 0.28, "isotope": "155Gd", "quadrupole_coupling_size_MHz": 366, "highest_NQR_line_MHz": 185}, "Mn": {"Vzz_1e21_V_per_m2": -0.88, "asymmetry": 0.45, "Vzz_axis": "at 54° to its shortest bond (to O)", "isotope": "55Mn", "quadrupole_coupling_size_MHz": 7.02, "highest_NQR_line_MHz": 2.03}, "O1": {"Vzz_1e21_V_per_m2": 5.68, "asymmetry": 0.33, "isotope": "17O", "quadrupole_coupling_size_MHz": 3.52, "highest_NQR_line_MHz": 1.03}, "O2": {"Vzz_1e21_V_per_m2": 5.52, "asymmetry": 0.41, "isotope": "17O", "quadrupole_coupling_size_MHz": 3.41, "highest_NQR_line_MHz": 0.993}}}, "structure": {"cell": {"a": 5.855, "b": 7.462, "c": 5.339}, "sites": [["Gd", "4c", 0.079, 0.25, 0.4832], ["Mn", "4a", 0, 0, 0], ["O", "4c", 0.4665, 0.25, 0.6061], ["O", "8d", 0.176, 0.5513, 0.7061]], "relaxed_in": "r²SCAN+U (U = 1.7 eV on Mn)", "starting_structure": "a measured one from the Crystallography Open Database"}, "ground_state": {"method": "r²SCAN+U", "program": "dft", "energy_above_hull_meV_per_atom": 0, "magnetic_order": "ferrimagnetic"}, "notes_on_the_results": {"notes": ["By Löwdin's projections, Mn's d orbitals hold 5.06 electrons, and dxy + dx²−y² − (dxz + dyz)/2 − dz² is −0.07, with z along the axis of Vzz. These counts move charge from anions to cations, so they compare only between sites with like neighbours, and to about 0.03 electron. A positive imbalance makes Vzz more positive, but uneven p orbitals, which aren't counted, often outweigh it.", "The remaining notes are on the crystal's structure and ground state.", "The electrons with a U may settle in several states, and this is the lowest that a search found in this cell."]}, "run_times": {"this_property": ["r²SCAN+U single point with electric field gradients (20 atoms, 160 k-points, spin-polarised): 33 s on 16 vCPUs (AMD EPYC).", "r²SCAN+U single point (20 atoms, 160 k-points, spin-polarised): 50 s on 16 vCPUs (AMD EPYC).", "Together these used 22 vCPU-minutes."]}}